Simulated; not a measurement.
{"series": "on bare TiN(100): TiL₄ dissociates at its bond to L", "what_changes": "the ligand L", "about": "These values are gathered from the members' own records, and the series may have further members that aren't given here. A pair of members is compared in the methods that have both. The methods disagree on it if two put it in opposite orders, each by more than any stated margin, and it's otherwise too close to tell if one is within that margin. Signs are counted likewise. A percentage is null where the mean size is within the margin. Agreement between methods doesn't show that they're right.", "quantities": [{"quantity": "the barrier from the lowest earlier minimum on the surface to the saddle, in eV", "methods_and_checks": ["Plane-wave PAW DFT on slabs in the DFT code, with no zero-point terms. A learned potential proposed the structures, r²SCAN+rVV10 converged them, and any other method is a single point on those. This sort of step missed our check against measurements. Against 10 barriers from the gas to the dissociation of H₂, CH₄ and NH₃ on elemental metals, derived from experiments, r²SCAN+rVV10 was off by 0.34 eV on average (55% of their mean size), and too low in 9. Of 24 differences over 0.3 eV between those cases, r²SCAN+rVV10 had the right sign in 24, and was off by 0.26 eV (35%) on average. Most of the references are for a rigid face, where ours relaxes. That of H₂ on Ru is on the way in from the gas, where ours is a later saddle. No precursor was checked. RPBE has no dispersion term, so can put a state that dispersion binds, as it does a large adsorbed molecule, far too high. The methods' agreement is therefore also counted without it."], "members": [{"member": "Cl", "note": "Its own record lists a doubt.", "r²SCAN+rVV10": 1.26, "rev-vdW-DF2": 1.22, "RPBE": 1.14}, {"member": "OiPr", "note": "Its own record lists a doubt.", "r²SCAN+rVV10": 1.73, "rev-vdW-DF2": 1.64, "RPBE": 1.56}], "agreement": {"margin": 0.03, "all methods but RPBE": {"on_each_member's_sign": {"agree": 2, "disagree": 0}, "on_each_pair's_order": {"agree": 1, "disagree": 0}}, "all methods": {"on_each_member's_sign": {"agree": 2, "disagree": 0}, "on_each_pair's_order": {"agree": 1, "disagree": 0}}, "rev-vdW-DF2 against r²SCAN+rVV10": {"on_each_member's_sign": {"agree": 2, "disagree": 0}, "on_each_pair's_order": {"agree": 1, "disagree": 0}, "mean_difference": -0.065, "mean_absolute_difference_as_percent_of_the_mean_size": 4.3, "mean_absolute_difference_in_changes_between_members_as_percent_of_their_mean_size": 10.6}, "RPBE against r²SCAN+rVV10": {"on_each_member's_sign": {"agree": 2, "disagree": 0}, "on_each_pair's_order": {"agree": 1, "disagree": 0}, "mean_difference": -0.145, "mean_absolute_difference_as_percent_of_the_mean_size": 9.7, "mean_absolute_difference_in_changes_between_members_as_percent_of_their_mean_size": 10.6}}}, {"quantity": "the largest rise on the whole way from the reactants to the products, any desorption included, in eV", "methods_and_checks": ["Plane-wave PAW DFT on slabs in the DFT code, with no zero-point terms. A learned potential proposed the structures, r²SCAN+rVV10 converged them, and any other method is a single point on those. This sort of step missed our check against measurements. Against 10 barriers from the gas to the dissociation of H₂, CH₄ and NH₃ on elemental metals, derived from experiments, r²SCAN+rVV10 was off by 0.34 eV on average (55% of their mean size), and too low in 9. Of 24 differences over 0.3 eV between those cases, r²SCAN+rVV10 had the right sign in 24, and was off by 0.26 eV (35%) on average. Most of the references are for a rigid face, where ours relaxes. That of H₂ on Ru is on the way in from the gas, where ours is a later saddle. No precursor was checked. RPBE has no dispersion term, so can put a state that dispersion binds, as it does a large adsorbed molecule, far too high. The methods' agreement is therefore also counted without it."], "members": [{"member": "Cl", "note": "Its own record lists a doubt.", "r²SCAN+rVV10": 1.26, "rev-vdW-DF2": 1.22, "RPBE": 1.14}, {"member": "OiPr", "note": "Its own record lists a doubt.", "r²SCAN+rVV10": 1.73, "rev-vdW-DF2": 1.64, "RPBE": 1.59}], "agreement": {"margin": 0.03, "all methods but RPBE": {"on_each_member's_sign": {"agree": 2, "disagree": 0}, "on_each_pair's_order": {"agree": 1, "disagree": 0}}, "all methods": {"on_each_member's_sign": {"agree": 2, "disagree": 0}, "on_each_pair's_order": {"agree": 1, "disagree": 0}}, "rev-vdW-DF2 against r²SCAN+rVV10": {"on_each_member's_sign": {"agree": 2, "disagree": 0}, "on_each_pair's_order": {"agree": 1, "disagree": 0}, "mean_difference": -0.065, "mean_absolute_difference_as_percent_of_the_mean_size": 4.3, "mean_absolute_difference_in_changes_between_members_as_percent_of_their_mean_size": 10.6}, "RPBE against r²SCAN+rVV10": {"on_each_member's_sign": {"agree": 2, "disagree": 0}, "on_each_pair's_order": {"agree": 1, "disagree": 0}, "mean_difference": -0.13, "mean_absolute_difference_as_percent_of_the_mean_size": 8.7, "mean_absolute_difference_in_changes_between_members_as_percent_of_their_mean_size": 4.3}}}, {"quantity": "the saddle's energy from the gas, in eV", "methods_and_checks": ["Plane-wave PAW DFT on slabs in the DFT code, with no zero-point terms. A learned potential proposed the structures, r²SCAN+rVV10 converged them, and any other method is a single point on those. This sort of step missed our check against measurements. Against 10 barriers from the gas to the dissociation of H₂, CH₄ and NH₃ on elemental metals, derived from experiments, r²SCAN+rVV10 was off by 0.34 eV on average (55% of their mean size), and too low in 9. Of 24 differences over 0.3 eV between those cases, r²SCAN+rVV10 had the right sign in 24, and was off by 0.26 eV (35%) on average. Most of the references are for a rigid face, where ours relaxes. That of H₂ on Ru is on the way in from the gas, where ours is a later saddle. No precursor was checked. RPBE has no dispersion term, so can put a state that dispersion binds, as it does a large adsorbed molecule, far too high. The methods' agreement is therefore also counted without it."], "members": [{"member": "Cl", "note": "Its own record lists a doubt.", "r²SCAN+rVV10": -3.13, "rev-vdW-DF2": -2.62, "RPBE": -0.94}, {"member": "OiPr", "note": "Its own record lists a doubt.", "r²SCAN+rVV10": -2.78, "rev-vdW-DF2": -2.15, "RPBE": 1.59}], "agreement": {"margin": 0.03, "all methods but RPBE": {"on_each_member's_sign": {"agree": 2, "disagree": 0}, "on_each_pair's_order": {"agree": 1, "disagree": 0}}, "all methods": {"on_each_member's_sign": {"agree": 1, "disagree": 1}, "on_each_pair's_order": {"agree": 1, "disagree": 0}}, "rev-vdW-DF2 against r²SCAN+rVV10": {"on_each_member's_sign": {"agree": 2, "disagree": 0}, "on_each_pair's_order": {"agree": 1, "disagree": 0}, "mean_difference": 0.57, "mean_absolute_difference_as_percent_of_the_mean_size": 19.3, "mean_absolute_difference_in_changes_between_members_as_percent_of_their_mean_size": 34.3}, "RPBE against r²SCAN+rVV10": {"on_each_member's_sign": {"agree": 1, "disagree": 1}, "on_each_pair's_order": {"agree": 1, "disagree": 0}, "mean_difference": 3.28, "mean_absolute_difference_as_percent_of_the_mean_size": 111.0, "mean_absolute_difference_in_changes_between_members_as_percent_of_their_mean_size": 622.9}}}, {"quantity": "the adsorption energy, in eV", "methods_and_checks": ["Plane-wave PAW DFT on slabs in the DFT code, with no zero-point terms. A learned potential proposed the structures, r²SCAN+rVV10 converged them, and any other method is a single point on those. This sort of step missed our check against measurements. Against 10 barriers from the gas to the dissociation of H₂, CH₄ and NH₃ on elemental metals, derived from experiments, r²SCAN+rVV10 was off by 0.34 eV on average (55% of their mean size), and too low in 9. Of 24 differences over 0.3 eV between those cases, r²SCAN+rVV10 had the right sign in 24, and was off by 0.26 eV (35%) on average. Most of the references are for a rigid face, where ours relaxes. That of H₂ on Ru is on the way in from the gas, where ours is a later saddle. No precursor was checked. RPBE has no dispersion term, so can put a state that dispersion binds, as it does a large adsorbed molecule, far too high. The methods' agreement is therefore also counted without it."], "members": [{"member": "Cl", "note": "Its own record lists a doubt.", "r²SCAN+rVV10": -4.39, "rev-vdW-DF2": -3.84, "RPBE": -2.08}, {"member": "OiPr", "note": "Its own record lists a doubt.", "r²SCAN+rVV10": -4.51, "rev-vdW-DF2": -3.79, "RPBE": 0.03}], "agreement": {"margin": 0.03, "all methods but RPBE": {"on_each_member's_sign": {"agree": 2, "disagree": 0}, "on_each_pair's_order": {"agree": 0, "disagree": 1}}, "all methods": {"on_each_member's_sign": {"agree": 1, "disagree": 0, "too_close_to_tell": 1}, "on_each_pair's_order": {"agree": 0, "disagree": 1}}, "rev-vdW-DF2 against r²SCAN+rVV10": {"on_each_member's_sign": {"agree": 2, "disagree": 0}, "on_each_pair's_order": {"agree": 0, "disagree": 1}, "mean_difference": 0.635, "mean_absolute_difference_as_percent_of_the_mean_size": 14.3, "mean_absolute_difference_in_changes_between_members_as_percent_of_their_mean_size": 141.7}, "RPBE against r²SCAN+rVV10": {"on_each_member's_sign": {"agree": 1, "disagree": 0, "too_close_to_tell": 1}, "on_each_pair's_order": {"agree": 0, "disagree": 1}, "mean_difference": 3.42, "mean_absolute_difference_as_percent_of_the_mean_size": 77.0, "mean_absolute_difference_in_changes_between_members_as_percent_of_their_mean_size": 1858.3}}}, {"quantity": "the reaction energy, in eV", "methods_and_checks": ["Plane-wave PAW DFT on slabs in the DFT code, with no zero-point terms. A learned potential proposed the structures, r²SCAN+rVV10 converged them, and any other method is a single point on those. This sort of step missed our check against measurements. Against 10 barriers from the gas to the dissociation of H₂, CH₄ and NH₃ on elemental metals, derived from experiments, r²SCAN+rVV10 was off by 0.34 eV on average (55% of their mean size), and too low in 9. Of 24 differences over 0.3 eV between those cases, r²SCAN+rVV10 had the right sign in 24, and was off by 0.26 eV (35%) on average. Most of the references are for a rigid face, where ours relaxes. That of H₂ on Ru is on the way in from the gas, where ours is a later saddle. No precursor was checked. RPBE has no dispersion term, so can put a state that dispersion binds, as it does a large adsorbed molecule, far too high. The methods' agreement is therefore also counted without it."], "members": [{"member": "Cl", "note": "Its own record lists a doubt.", "r²SCAN+rVV10": -3.33, "rev-vdW-DF2": -2.78, "RPBE": -1.19}, {"member": "OiPr", "note": "Its own record lists a doubt.", "r²SCAN+rVV10": -3.35, "rev-vdW-DF2": -2.64, "RPBE": 1.18}], "agreement": {"margin": 0.03, "all methods but RPBE": {"on_each_member's_sign": {"agree": 2, "disagree": 0}, "on_each_pair's_order": {"agree": 0, "disagree": 0, "too_close_to_tell": 1}}, "all methods": {"on_each_member's_sign": {"agree": 1, "disagree": 1}, "on_each_pair's_order": {"agree": 0, "disagree": 0, "too_close_to_tell": 1}}, "rev-vdW-DF2 against r²SCAN+rVV10": {"on_each_member's_sign": {"agree": 2, "disagree": 0}, "on_each_pair's_order": {"agree": 0, "disagree": 0, "too_close_to_tell": 1}, "mean_difference": 0.63, "mean_absolute_difference_as_percent_of_the_mean_size": 18.9, "mean_absolute_difference_in_changes_between_members_as_percent_of_their_mean_size": null}, "RPBE against r²SCAN+rVV10": {"on_each_member's_sign": {"agree": 1, "disagree": 1}, "on_each_pair's_order": {"agree": 0, "disagree": 0, "too_close_to_tell": 1}, "mean_difference": 3.33, "mean_absolute_difference_as_percent_of_the_mean_size": 99.9, "mean_absolute_difference_in_changes_between_members_as_percent_of_their_mean_size": null}}}]}